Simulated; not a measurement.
{"formula": "NaVSe2F2", "space_group": "P2_1", "property": "relaxed structure and formation energy", "method": {"name": "r²SCAN", "program": "dft", "known_error": "On oxides and halides in our tests, it missed measured formation enthalpies by 0.07 eV per atom and volumes by 1% on average. Its competing phases and elements may have used any of our builds. Put on one zero, their energies agreed within 0.13 meV per atom in nine of ten, but about one magnetic run in fifty ended in another state."}, "notes": ["The hull is built from a list of measured and predicted phases of these elements, in the same method. Most of those were relaxed by a learned potential and then loosely by DFT, which in a few left the potential's cell as it was.", "In our tests the cohesive energies of 22 transition metals missed by 0.4 eV per atom on average, and a compound carries its elements' errors in proportion.", "The states at the Fermi level are averaged over about 0.1 eV.", "A label such as Se1 counts that element's sites, in the structure's order.", "The formation energy is relative to bcc Na, bcc V, trigonal Se and F₂ molecules.", "Our list of phases has no other structure of this formula, so none was compared.", "Without a U, r²SCAN can turn an insulating oxide or halide with moments into a metal.", "r²SCAN can give a metal moments that are too large, or that the real one lacks, and can choose the wrong order."], "caution": "Some of these results are doubtful; see the notes after them.", "structure": {"cell": {"a": 6.287, "b": 4.91, "c": 8.627, "beta": 116.86}, "sites": [["Na", "2a", 0.028, 0, 0.1801], ["V", "2a", 0.4679, 0.8316, 0.8257], ["Se", "2a", 0.4798, 0.3305, 0.8657], ["Se", "2a", 0.4317, 0.8242, 0.512], ["F", "2a", 0.145, 0.8281, 0.7323], ["F", "2a", 0.1967, 0.3305, 0.0897]], "relaxed_in": "r²SCAN", "before_relaxation": {"source": "a calculated one from the Open Quantum Materials Database", "space_group": "P2_1", "cell": {"a": 6.351, "b": 4.619, "c": 7.694, "beta": 112.56}, "sites": [["Na", "2a", 0.0884, 0, 0.1462], ["V", "2a", 0.4546, 0.9883, 0.8623], ["Se", "2a", 0.3782, 0.4882, 0.7902], ["Se", "2a", 0.4224, 0.9877, 0.5202], ["F", "2a", 0.1523, 0.9878, 0.8538], ["F", "2a", 0.2285, 0.4893, 0.1043]]}}, "values": {"formation_energy_eV_per_atom": -1.845, "energy_above_hull_meV_per_atom": 195, "cohesive_energy_eV_per_atom": 3.94, "band_gap_eV": 0.0, "states_at_fermi_level_per_eV_per_atom": 0.38, "unenhanced_sommerfeld_coefficient_mJ_per_K2_per_mol_of_atoms": 0.89, "density_g_per_cm3": 3.77, "volume_Å3_per_atom": 19.8, "magnetic_order": "antiferromagnetic", "kind_of_order_is_decided_in_this_method": true, "net_moment_μB_per_formula_unit": 0.0, "dimensions_of_bonding": 3, "is_polar": true, "nearest_neighbours_Å": {"V–F": 1.81, "Na–F": 2.26, "V–Se": 2.47}, "neighbours": {"Na": "3 F (2 at 2.26 and 1 at 2.27 Å) and 3 Se (1 at 2.97, 1 at 3.15 and 1 at 3.39 Å) [2 more Se at 3.60 to 3.66 Å]", "V": "2 F at 1.81 and 1.89 Å (177° apart) and 4 Se at 2.47 to 2.61 Å [VF₂Se₄ octahedron, angles 83 to 98°]", "Se1": "3 V (1 at 2.47, 1 at 2.48 and 1 at 2.53 Å) and 2 Na at 3.15 and 3.39 Å", "Se2": "1 V at 2.61 Å, 2 Se at 2.64 Å and 1 Na at 2.97 Å", "F1": "1 V at 1.81 Å and 1 Na at 2.26 Å", "F2": "1 V at 1.89 Å and 2 Na at 2.26 and 2.27 Å"}, "shortest_distances_of_other_pairs_Å": {"Na–V": 3.5, "V–V": 3.76, "Na–Na": 3.85}, "lowest_mixture_of_other_formulas": [{"formula": "Na3VF6", "space_group": "P2_1/c", "share_of_atoms": 0.556, "formation_energy_eV_per_atom": -3.156, "structure_is_from": "the Materials Project"}, {"formula": "V2Se9", "space_group": "C2/c", "share_of_atoms": 0.295, "formation_energy_eV_per_atom": -0.478, "structure_is_from": "the Materials Project"}, {"formula": "V5Se8", "space_group": "C2/m", "share_of_atoms": 0.149, "formation_energy_eV_per_atom": -0.98, "structure_is_from": "the Materials Project"}], "energy_above_that_mixture_meV_per_atom": 195}, "notes_on_the_results": {"notes": ["DFT reaches this structure both by itself and after a learned potential has taken the relaxation's first steps. No distortion of lower symmetry was looked for, except any that an order of spins or orbitals brings, so the crystal may be unstable against one.", "The crystal's relaxation moved far from the starting structure.", "Through its 3 Se and 3 F, Na shares edges with 3 V, and corners with 4 Na (Na–F/Se–Na 116 to 148°) and 4 V. Through its 4 Se and 2 F, V shares edges with 3 Na and 2 V, and corners with 4 Na and 2 V (V–Se–V 165°)."]}, "run_times": {"relaxation_and_ground_state": ["The learned potential PET-OMat, first guess at the structure, which DFT may not use (12 atoms): 11 s on 4 vCPUs (AMD EPYC).", "r²SCAN single point, 3 runs (12 atoms): from 50 s (36 k-points, spin-polarised) to 54 s (48 k-points, spin-polarised) on 4 vCPUs (Intel Xeon), summing to 2.6 min.", "r²SCAN single point, 25 runs (spin-polarised): from 11 s (12 atoms, 144 k-points, light settings) to 85 s (24 atoms, 200 k-points) on 16 vCPUs, summing to 17 min.", "r²SCAN relaxation, 8 runs (spin-polarised): from 44 s (12 atoms, 160 k-points, 8 steps) to 7.5 min (12 atoms, 384 k-points, 16 steps) on 16 vCPUs, summing to 26 min.", "r²SCAN single point with band energies (24 atoms, 200 k-points, bands at 161 k-points, spin-polarised): 3.7 min on 16 vCPUs (Intel Xeon).", "Together these used 13 vCPU-hours."]}}